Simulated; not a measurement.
{"formula": "MnTl2SiPo4", "space_group": "I-42m", "property": "effective masses", "method": {"name": "r²SCAN+rVV10 without spin–orbit coupling or phonons, as the bare bands' conductivity masses, averaged over each edge's carriers at 300 K", "program": "The DFT code and BoltzTraP2 26.3.1", "known_error": "We have no test on magnets, whose masses depend strongly on the functional."}, "notes": ["A carrier's mass is the harmonic mean over directions.", "The distance to the next band is the least at one k-point, among the states within 0.1 eV of the edge.", "The moments are held in their order, which a real crystal may have lost at 300 K. Another order, even of nearly the same energy, can halve or double a heavy mass.", "The remaining notes are on the crystal's structure and ground state.", "Nearly all the compounds of Po from which the hull is built are copies of like elements' compounds, so a missing competing phase is likelier than usual.", "The ground state's band edges weren't searched for again with spin–orbit coupling, so its gap with that may be too wide. The ground state's two gaps alone don't show whether spin–orbit coupling has inverted the bands.", "Without spin–orbit coupling, the gap in r²SCAN+rVV10 of a compound of Pb, Bi or Po can be far wider than the real one, as it is in PbTe and Bi₂Te₃.", "With spin–orbit coupling a gap in r²SCAN+rVV10 is usually too narrow, unless the bands are inverted, so it needn't be nearer the real one than the gap without.", "r²SCAN+rVV10 can choose the wrong magnetic order, or give one to a crystal that really has none."], "caution": "Some of these results are doubtful; see the notes after them.", "structure": {"cell": {"a": 8.617, "c": 7.021}, "sites": [["Mn", "2a", 0, 0, 0], ["Tl", "4c", 0, 0.5, 0], ["Si", "2b", 0, 0, 0.5], ["Po", "8i", 0.1731, 0.1731, 0.2705]], "relaxed_in": "r²SCAN+rVV10", "starting_structure": "a guess, made by putting other elements into a structure that learned potentials had estimated from like compounds, and scaling its cell"}, "values": {"electron_mass_mₑ": 0.32, "electron_masses_by_direction_mₑ": {"in the ab plane": 0.24, "along c": 1.1}, "electron_density_of_states_mass_mₑ": 0.44, "effective_density_of_conduction_states_at_300_K_per_cm3": 7.3e+18, "distance_to_the_next_conduction_band_of_its_spin_eV": 0.71, "hole_mass_mₑ": 0.8, "hole_masses_by_direction_mₑ": {"in the ab plane": 0.6, "along c": 2.4}, "hole_density_of_states_mass_mₑ": 1.1, "effective_density_of_valence_states_at_300_K_per_cm3": 2.8e+19, "distance_to_the_next_valence_band_of_its_spin_eV": 0.22}, "ground_state": {"method": "r²SCAN+rVV10", "program": "dft", "energy_above_hull_meV_per_atom": 33, "magnetic_order": "antiferromagnetic"}, "notes_on_the_results": {"notes": ["Spin–orbit coupling, which is left out, takes much of r²SCAN+rVV10's gap, so the real masses may be far from these, and even several times lighter.", "The real crystal may be a metal, without these band edges.", "The magnetic cell is twice as large as the crystal's primitive cell. That folds the bands, so the next band can be the same one, brought from another wavevector."]}, "run_times": {"this_property": ["r²SCAN+rVV10 single point with band energies, 6 runs (16 atoms, 96 k-points, spin-polarised): from 59 s (bands at 18 k-points) to 12 min (bands at 320 k-points) on 16 vCPUs (Intel Xeon), summing to 42 min.", "BoltzTraP2, band interpolation and Boltzmann transport (16 atoms, 10 bands, 428 irreducible k-points): 10 s on 4 vCPUs (Intel Xeon).", "Together these used 11 vCPU-hours."]}}